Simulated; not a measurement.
{"formula": "Sr2PaP3", "space_group": "C2/m", "property": "electric field gradients and quadrupole couplings", "method": {"name": "r²SCAN+rVV10", "program": "dft", "known_error": "In our tests on 74 crystals, 83 quadrupole couplings of various elements lay typically 10% from the measured ones, and within 25% four times in five, though small ones can be far off."}, "notes": ["The gradients are for atoms at rest. Vzz is the tensor's principal value of largest size. A coupling is the size of eQVzz/h, for the isotope's tabulated quadrupole moment Q (Stone, IAEA, INDC(NDS)-0833, 2021). A site's number counts its element's sites in the structure's order. The gradients are calculated with harder PAW data than usual, which can change the gradients at elements other than Pa by about a tenth.", "Spin–orbit coupling is left out, which can move the gradients at and beside Pa. In our tests it moved some heavy elements' by next to nothing, and Bi's in Bi₂Se₃ by over half.", "The remaining notes are on the crystal's structure and ground state.", "Few compounds of Pa have been made, so a missing competing phase is likelier than usual.", "The gap in r²SCAN+rVV10 is typically 20 to 30% too narrow, by our tests."], "values": {"sites": {"Sr1": {"Vzz_1e21_V_per_m2": -6.16, "asymmetry": 0.23, "isotope": "87Sr", "quadrupole_coupling_size_MHz": 45.4, "highest_NQR_line_MHz": 7.54}, "Sr2": {"Vzz_1e21_V_per_m2": 3.79, "asymmetry": 0.01, "isotope": "87Sr", "quadrupole_coupling_size_MHz": 27.9, "highest_NQR_line_MHz": 4.65}, "Sr3": {"Vzz_1e21_V_per_m2": -3.52, "asymmetry": 0.77, "isotope": "87Sr", "quadrupole_coupling_size_MHz": 25.9, "highest_NQR_line_MHz": 4.11}, "Pa": {"Vzz_1e21_V_per_m2": 5.65, "asymmetry": 0.23, "Vzz_axis": "at 57° to its shortest bond (to P)"}, "P1": {"Vzz_1e21_V_per_m2": -0.98, "asymmetry": 0.26}, "P2": {"Vzz_1e21_V_per_m2": -1.09, "asymmetry": 0.24}}}, "structure": {"cell": {"a": 7.295, "b": 12.633, "c": 7.352, "beta": 109.41}, "sites": [["Sr", "2a", 0, 0, 0], ["Sr", "2d", 0, 0.5, 0.5], ["Sr", "4g", 0, 0.3387, 0], ["Pa", "4h", 0, 0.1677, 0.5], ["P", "4i", 0.2136, 0, 0.7194], ["P", "8j", 0.2461, 0.1802, 0.2807]], "relaxed_in": "r²SCAN+rVV10", "starting_structure": "a calculated one from the Alexandria database"}, "ground_state": {"method": "r²SCAN+rVV10", "program": "dft", "energy_above_hull_meV_per_atom": 0, "magnetic_order": "none"}, "run_times": {"this_property": ["r²SCAN+rVV10 single point with electric field gradients (12 atoms, 5×5×5 k-mesh, 800 eV cutoff): 32 s on 16 vCPUs (AMD EPYC)."]}}